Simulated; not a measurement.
{"formula": "Ca2NiIr3Ga4", "space_group": "P-4m2", "property": "electric field gradients and quadrupole couplings", "method": {"name": "r²SCAN", "program": "our DFT code", "known_error": "These runs use's own PAW data, which differ from the ground state's."}, "notes": ["The gradients are for atoms at rest. Vzz is the tensor's principal value of largest size. A coupling is the size of eQVzz/h, for the isotope's tabulated quadrupole moment Q (Stone, IAEA, INDC(NDS)-0833, 2021). A site's number counts its element's sites in the structure's order.", "Spin–orbit coupling is left out, which can move the gradients at and beside Ir. In our tests it moved some heavy elements' by next to nothing, and Bi's in Bi₂Se₃ by over half."], "caution": "Some of these results are doubtful; see the notes after them.", "structure": {"cell": {"a": 4.126, "c": 10.403}, "sites": [["Ca", "2g", 0, 0.5, 0.2458], ["Ni", "1a", 0, 0, 0], ["Ir", "1b", 0.5, 0.5, 0], ["Ir", "2g", 0, 0.5, 0.6365], ["Ga", "1c", 0.5, 0.5, 0.5], ["Ga", "1d", 0, 0, 0.5], ["Ga", "2g", 0, 0.5, 0.8746]], "relaxed_in": "r²SCAN", "starting_structure": "a calculated one from the Alexandria database"}, "values": {"sites": {"Ca": {"Vzz_1e21_V_per_m2": 1.26, "asymmetry": 0.54, "isotope": "43Ca", "quadrupole_coupling_size_MHz": 1.25, "highest_NQR_line_MHz": 0.259}, "Ni": {"Vzz_1e21_V_per_m2": 1.15, "asymmetry": 0.0, "isotope": "61Ni", "quadrupole_coupling_size_MHz": 4.49, "highest_NQR_line_MHz": 2.24}, "Ir1": {"Vzz_1e21_V_per_m2": 14.8, "asymmetry": 0.0, "Vzz_axis": "along c", "isotope": "191Ir", "quadrupole_coupling_size_MHz": 293, "highest_NQR_line_MHz": 146}, "Ir2": {"Vzz_1e21_V_per_m2": -13.5, "asymmetry": 0.02, "Vzz_axis": "along c (towards a neighbouring Ga)", "isotope": "191Ir", "quadrupole_coupling_size_MHz": 267, "highest_NQR_line_MHz": 133}, "Ga1": {"Vzz_1e21_V_per_m2": -1.59, "asymmetry": 0.0, "isotope": "69Ga", "quadrupole_coupling_size_MHz": 6.57, "highest_NQR_line_MHz": 3.29}, "Ga2": {"Vzz_1e21_V_per_m2": -1.12, "asymmetry": 0.0, "isotope": "69Ga", "quadrupole_coupling_size_MHz": 4.63, "highest_NQR_line_MHz": 2.31}, "Ga3": {"Vzz_1e21_V_per_m2": 6.7, "asymmetry": 0.49, "isotope": "69Ga", "quadrupole_coupling_size_MHz": 27.7, "highest_NQR_line_MHz": 14.4}}}, "ground_state": {"method": "r²SCAN", "program": "our DFT code", "energy_above_hull_meV_per_atom": 3, "magnetic_order": "none"}, "notes_on_the_results": {"notes": ["By Löwdin's projections in our DFT code, Ir1's d orbitals hold 8.18 electrons, and dxy + dx²−y² − (dxz + dyz)/2 − dz² is −0.13, with z along the axis of Vzz; Ir2's d orbitals hold 8.25 electrons, and dxy + dx²−y² − (dxz + dyz)/2 − dz² is +0.08, with z along the axis of Vzz. These counts move charge from anions to cations, so they compare only between sites with like neighbours, and to about 0.03 electron. A positive imbalance makes Vzz more positive, but uneven p orbitals, which aren't counted, often outweigh it.", "The gradient at Ir1 and Ir2 is less sure than the known error says.", "The gradient at Ni is less sure than the known error says. In our repeats of gradients over 0.3 × 10²¹ V/m² that passed our other checks, our DFT code's and VASP's sizes differed by over a quarter at 17 of 48 sites of Ni, against 4% of the sites of most other elements.", "At Ca, Ni, Ga1, Ga2 and Ga3, a coarser mesh of k-points may change the gradient by up to a quarter, or by 0.04 × 10²¹ V/m² where it is small."]}, "run_times": {"this_property": ["Our DFT code, r²SCAN single point with electric field gradients (10 atoms, 2,250 k-points): 2.9 min on 4 vCPUs (Intel Xeon).", "Our DFT code, r²SCAN single point with electric field gradients on a coarser k-mesh as a check (10 atoms, 1,014 k-points): 92 s on 4 vCPUs (Intel Xeon).", "Our DFT code, r²SCAN single point (10 atoms, 486 k-points): 44 s on 4 vCPUs (AMD EPYC).", "Together these used 21 vCPU-minutes."]}}